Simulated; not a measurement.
{"formula": "Ca2VO4", "space_group": "I-42d", "property": "band gap", "method": {"name": "HSE06, without phonons or spin–orbit coupling", "program": "dft", "known_error": "In our tests on seven magnetic oxides of Ti or V, HSE06's gap was 0.9 to 2.2 eV wider than the measured one."}, "notes": ["Excitations within a partly filled d shell can absorb light far below this gap.", "The remaining notes are on the crystal's structure and ground state.", "r²SCAN+U can choose the wrong magnetic order, or give one to a crystal that really has none.", "A U can give moments to a compound with one d electron that really has none, as it does the metal SrVO₃, and VO₂, whose ions really pair."], "caution": "The crystal's structure or ground state is in some doubt; see the notes after the results.", "structure": {"cell": {"a": 7.751, "c": 6.94}, "sites": [["Ca", "8d", 0.2878, 0.25, 0.125], ["V", "4a", 0, 0, 0], ["O", "16e", 0.0411, 0.2053, 0.888]], "relaxed_in": "r²SCAN+U (U = 1 eV on V)", "starting_structure": "a calculated one from the Alexandria database"}, "values": {"band_gap_eV": 2.84, "gap_type": "direct", "valence_top_at": "Γ", "conduction_bottom_at": "Γ", "least_direct_gap_eV": 2.84, "sizes_of_the_largest_moments_within_atomic_spheres_μB": {"V": 0.71}}, "ground_state": {"method": "r²SCAN+U", "program": "dft", "energy_above_hull_meV_per_atom": 56, "band_gap_eV": 1.26, "magnetic_order": "antiferromagnetic"}, "notes_on_the_results": {"notes": ["The remaining notes are on the crystal's structure and ground state.", "Another structure of this formula, one built by analogy with a form of Ca₂MnO₄, in space group I4_1/acd, lies 44 meV per atom below the crystal."]}, "run_times": {"this_property": ["HSE06 single point (14 atoms, 32 k-points, spin-polarised): 21 s on 16 vCPUs (AMD EPYC)."]}}